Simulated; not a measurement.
{"formula": "C17H16Cl2N2", "space_group": "P-1", "property": "orbital make-up of the electronic states", "method": {"name": "r²SCAN+rVV10, with Löwdin's projections of the states", "program": "our DFT code", "known_error": "In our tests on 61 crystals, our DFT code and VASP agreed within 0.05 eV on a centre and 1 point on a share nine times in ten, but another choice of orbitals often changes a share by 10 to 60% of itself, and typically moves a centre by 0.1 eV, or by 0.3 for an early metal's d and 0.7 for a metal's p."}, "notes": ["Our DFT code projects the states on free atoms' orbitals, made orthogonal by Löwdin's method, and our own script averages over energy, so counts and shares are approximate.", "A shell's centre is the mean energy of the middle 80% of its filled states, over all its element's atoms, and its marks are the means around their 10% and 90% points. Its count includes its share of the bonds, so a formally empty shell has one too.", "What a shell has below the lowest energy that is counted, as in the 2s bands of N, O and F, is left out, so its count can be short.", "Energies are from the valence-band top, and states are counted down to −12 eV. A shell may have gaps between its marks, so its centre is a mean and needn't be a level. Weight in a distant band can pull a mark far out, and the centre too.", "The shares of the highest filled and the lowest empty state are means over any states that are degenerate with them. Those within 0.3 eV can differ, since a flatter band nearby can outweigh that state.", "The rest of the states lies in shells that aren't named, such as most elements' outer s, or in no orbital, as between the atoms.", "The remaining notes are on the crystal's structure and ground state.", "In a crystal of molecules, the gap in r²SCAN+rVV10 was typically 35 to 45% narrower than by G₀W₀ in our tests."], "values": {"filled_shells": {"C 2p": {"electrons_per_atom": 2.8, "centre_eV": -4.73, "lower_mark_eV": -9.2, "upper_mark_eV": -1.1}, "H 1s": {"electrons_per_atom": 0.7, "centre_eV": -5.34, "lower_mark_eV": -9.6, "upper_mark_eV": -2.1}, "N 2p": {"electrons_per_atom": 3.5, "centre_eV": -2.81, "lower_mark_eV": -7.7, "upper_mark_eV": -0.4}, "Cl 3p": {"electrons_per_atom": 5.1, "centre_eV": -3.14, "lower_mark_eV": -6.5, "upper_mark_eV": -1.4}}, "shares_within_0.3_eV_of_the_valence_band_top_percent": {"C 2p": 62, "N 2p": 17, "Cl 3p": 17, "H 1s": 3, "the rest": 1}, "shares_within_0.3_eV_of_the_conduction_band_bottom_percent": {"C 2p": 68, "N 2p": 23, "Cl 3p": 2, "H 1s": 2, "the rest": 5}, "shares_of_the_highest_filled_state_percent": {"C 2p": 63, "Cl 3p": 19, "N 2p": 16, "H 1s": 2, "the rest": 1}, "shares_of_the_lowest_empty_state_percent": {"C 2p": 68, "N 2p": 23, "Cl 3p": 2, "H 1s": 2, "the rest": 5}}, "structure": {"cell": {"a": 7.412, "b": 9.137, "c": 11.779, "alpha": 81.77, "beta": 71.97, "gamma": 82.69}, "sites": [["C", "2i", -0.0134, 0.172, 0.3658], ["C", "2i", 0.0626, 0.7246, 0.5511], ["C", "2i", 0.063, 0.2913, 0.5113], ["C", "2i", 0.0763, 0.7194, 0.1331], ["C", "2i", 0.1194, 0.8643, 0.0906], ["C", "2i", 0.1619, 0.0893, 0.34], ["C", "2i", 0.1837, 0.6061, 0.0684], ["C", "2i", 0.2397, 0.2074, 0.4886], ["C", "2i", 0.2669, 0.8969, 0.9857], ["C", "2i", 0.2884, 0.1095, 0.4007], ["C", "2i", 0.3006, 0.0524, 0.945], ["C", "2i", 0.3333, 0.6347, 0.9643], ["C", "2i", 0.3748, 0.78, 0.9236], ["C", "2i", 0.3778, 0.2214, 0.5512], ["C", "2i", 0.4391, 0.2544, 0.8224], ["C", "2i", 0.4542, 0.5323, 0.3326], ["C", "2i", 0.497, 0.307, 0.6885], ["H", "2i", 0.0405, 0.3047, 0.7863], ["H", "2i", 0.0269, 0.3708, 0.5767], ["H", "2i", 0.0348, 0.9543, 0.1391], ["H", "2i", 0.1967, 0.6567, 0.5376], ["H", "2i", 0.2018, 0.0122, 0.2726], ["H", "2i", 0.212, 0.1317, 1.0062], ["H", "2i", 0.3086, 0.3196, 0.8691], ["H", "2i", 0.3408, 0.5201, 0.2942], ["H", "2i", 0.4158, 0.5439, 0.9166], ["H", "2i", 0.3763, 0.7649, 0.3546], ["H", "2i", 0.428, 0.0485, 0.378], ["H", "2i", 0.4066, 0.4947, 0.4284], ["H", "2i", 0.4204, 0.5406, 0.7082], ["H", "2i", 0.4914, 0.8041, 0.8431], ["H", "2i", 0.4466, 0.7229, 0.1435], ["H", "2i", 0.5185, 0.1619, 0.5158], ["N", "2i", 0.3426, 0.2982, 0.6388], ["N", "2i", 0.4205, 0.0961, 0.8463], ["Cl", "2i", 0.1293, 0.4246, 0.1202], ["Cl", "2i", 0.1735, 0.8494, 0.7101]], "relaxed_in": "r²SCAN+rVV10", "starting_structure": "a measured one from the Crystallography Open Database"}, "ground_state": {"method": "r²SCAN+rVV10", "program": "our DFT code", "energy_above_hull_meV_per_atom": 267, "magnetic_order": "none"}, "notes_on_the_results": {"notes": ["The remaining notes are on the crystal's structure and ground state.", "Its volume ends 7% smaller than in the measured structure from which it began. The calculation leaves out thermal and zero-point expansion."]}, "run_times": {"this_property": ["Our DFT code, r²SCAN+rVV10 single point with density of states (74 atoms, 36 k-points, 240-point k-mesh for the density of states): 4.4 min on 16 vCPUs (Intel Xeon)."]}}